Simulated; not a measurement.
{"material": "amorphous SiO₂/largely crystalline HfO₂ with an oxide layer of 75% Ta and 25% Dy", "family": "dipole layers between amorphous silica and largely crystalline hafnia", "design": {"dopant": "Dy", "codopant": "Ta", "share": 75}, "added_cations_1e14_per_cm2": {"Dy": 1.81, "Ta": 5.44}, "method": "Learned potentials made this structure. NEP89 quenched the two films, and PET-MAD relaxed them, and then, with every mass set to 25 u, melted the middle of the stack at 5000 K, held it at 3200 K for 4.5 ps, cooled it to 1400 K in 9 ps and then to 100 K, and relaxed it. r²SCAN in our DFT code at 500 eV (PAW, Γ point, dipole correction) then relaxed it for up to 12 steps, towards 0.12 eV/Å. Atoms tagged 0 stayed where the potentials put them, and those tagged 2 moved as one body. The undoped stacks' and crystalline oxides' values were calculated beforehand in our DFT code, with the same PAW files. A threshold shift is the vacuum step of a blank, which is the same stack with a layer of HfO₂, less this stack's. The learned potential is poor for open 4f shells, so it melted Y in place of Dy, and only the DFT relaxation tells the two apart. There Dy is trivalent, with its 4f electrons held in the core, so their levels are left out of the gap.", "check_against_measurements": "This method missed its check: for six elements, differences between mean shifts were 0.32 V off, where 0.25 was allowed and predicting no change gives 0.44. That supports a large change's direction, and not its size. The other quantities are unchecked. Measured with Dy alone, in other stacks: about −0.25 V from a 1 nm cap, of which an unknown share reached the interface (Van Elshocht et al., Journal of Vacuum Science and Technology B 27, 209, 2009).", "limits": "There is no silicon channel, gate metal or fixed charge, and the layer was put at the interface by hand. The potentials have no explicit long-range electrostatics. PET-MAD's energies favour large dipoles more than r²SCAN's do, so it probably exaggerates differences between layers. The slab's free faces can set its gap. The melt's height is fixed by an assumed volume for each oxide, which the added thickness mostly repeats.", "note": "This is one small glass. Its step scatters from glass to glass by 0.6 to 1.2 V, depending on the layer, so only the mean of many is a prediction. A state's shares are as our DFT code divides it among the atoms, and another division would give other shares.", "caution": "Some of these results are doubtful; see the notes after them.", "zero_of_the_shifts": "The blank only adds HfO₂ to HfO₂, which should shift nothing, yet its vacuum step lies 0.26 ± 0.05 V from that of the stack with no layer, for an unknown cause. So the zero of these shifts is unsure by about that much, and those from the blank were mostly more negative than the measured ones. This layer's mean shift is negative from the blank and positive from the stack with no layer, so the calculation doesn't show which way it moves a threshold.", "threshold_shift_of_all_cells_V": {"mean": -0.129, "standard_error": 0.079, "cells": 127, "mean_from_the_stack_with_no_layer": 0.136}, "r2SCAN": {"vacuum_step_hafnia_less_silica_eV": -1.419, "slab_gap_eV": 4.015, "highest_filled_state_shares": {"O": 0.94, "Si": 0.0, "Hf": 0.03, "Ta": 0.01, "Dy": 0.01}, "lowest_empty_state_shares": {"O": 0.38, "Si": 0.0, "Hf": 0.09, "Ta": 0.52, "Dy": 0.01}, "threshold_shift_V": -0.074, "largest_force_left_eV_per_angstrom": 0.05, "dopants": {"Dy": {"effective_coordination_number": 5.25, "oxygen_bond_angstrom": 2.262, "share_of_its_oxygens_on_Si": 0.0, "share_of_its_oxygens_on_Hf": 0.58}, "Ta": {"effective_coordination_number": 4.59, "oxygen_bond_angstrom": 1.921, "share_of_its_oxygens_on_Si": 0.09, "share_of_its_oxygens_on_Hf": 0.45}}, "Si_O_Si_bridges": 47, "oxygens_on_one_Si": 2, "O_O_bonds": 0}, "HSE06_on_that_structure": {"vacuum_step_hafnia_less_silica_eV": -1.525, "slab_gap_eV": 5.074}, "structure_from_the_learned_potentials": {"cell_angstrom": [10.5, 10.5, 30.0], "elements": "O Si Si O O Si Si O O Si O O Si O O O O O Si O O O O O O O O O Si O O Si O O O Si Si O O O Si O O O Si O O Si O O Si Si Si O Si O O O O Si O O Si Si Si O Si Si O O O O Hf Hf O Hf Hf O O O Hf Hf O O O O O O O O O O Hf O O O Hf Hf Hf O O O O O O Hf O Hf O O O O O O O O O Hf Hf Hf O O O Hf O O O Hf O O Hf Hf Hf O O Hf O O Hf O O Hf O Hf O O O O O O Ta Dy O Ta Ta O Ta O Dy Ta O Ta O O O O O O O O", "tags": "10001011111010010011000010101010111011110000100001011100011010100010011012111211221212221212222112122111222112121122222121111112121121222211112211111111111111111111111111", "positions_angstrom": [[10.248, 0.058, 10.16], [2.773, 7.508, 6.26], [5.548, 6.995, 7.064], [3.584, 1.217, 8.005], [2.51, 2.042, 10.108], [3.217, 6.475, 8.77], [10.377, 4.959, 10.758], [2.728, 2.709, 12.541], [3.999, 10.31, 10.288], [4.442, 9.941, 11.825], [8.24, 2.54, 9.371], [2.497, 7.604, 7.86], [2.204, 1.25, 13.07], [8.548, 8.969, 6.102], [0.393, 4.509, 6.839], [10.14, 8.877, 12.216], [6.854, 7.806, 7.576], [10.115, 5.268, 9.202], [3.818, 1.242, 9.57], [4.486, 8.336, 11.979], [9.142, 8.653, 8.672], [6.147, 5.694, 6.302], [2.276, 0.732, 5.873], [8.913, 0.657, 7.639], [1.307, 4.253, 10.966], [10.33, 0.14, 5.495], [0.778, 0.826, 12.421], [8.212, 4.478, 7.546], [10.093, 10.431, 11.792], [4.796, 1.503, 5.723], [9.167, 4.045, 11.32], [2.027, 4.667, 6.792], [3.146, 6.679, 10.379], [8.623, 0.312, 12.322], [5.156, 2.1, 9.93], [0.05, 9.358, 9.093], [5.306, 3.716, 9.745], [3.354, 0.14, 12.807], [5.926, 10.485, 12.166], [1.948, 7.89, 12.292], [6.69, 4.342, 7.003], [7.545, 0.778, 5.379], [4.416, 7.71, 6.108], [2.776, 3.269, 6.383], [7.246, 0.662, 11.554], [5.593, 3.934, 8.145], [2.401, 5.958, 5.824], [9.656, 5.201, 7.654], [9.346, 6.672, 7.043], [7.208, 2.267, 11.772], [8.824, 0.057, 6.107], [2.629, 3.357, 11.05], [0.566, 7.788, 11.5], [0.83, 8.228, 9.952], [1.202, 10.078, 6.2], [2.55, 5.073, 8.28], [4.798, 6.534, 8.424], [10.379, 6.339, 11.576], [3.95, 4.197, 10.529], [6.364, 1.635, 6.136], [6.617, 4.354, 10.46], [6.475, 1.238, 7.718], [7.85, 3.33, 10.75], [3.366, 1.736, 6.49], [7.773, 1.135, 8.701], [0.888, 9.844, 7.79], [3.344, 7.187, 11.923], [8.456, 7.984, 7.368], [6.737, 3.186, 5.891], [3.541, 6.127, 13.151], [7.376, 0.212, 9.979], [1.851, 8.677, 5.607], [4.678, 3.334, 20.411], [4.589, 2.197, 24.195], [4.519, 4.858, 18.946], [8.176, 3.103, 20.463], [0.984, 8.578, 20.52], [2.838, 1.048, 24.62], [8.006, 1.927, 18.738], [5.204, 2.345, 18.595], [2.836, 10.114, 23.092], [6.342, 10.113, 23.09], [1.187, 1.646, 17.734], [4.589, 3.45, 22.614], [3.091, 9.945, 17.087], [6.341, 8.74, 24.56], [9.839, 8.739, 24.572], [8.1, 8.702, 22.609], [3.293, 2.93, 16.835], [2.837, 6.301, 24.621], [6.43, 9.881, 20.901], [4.589, 0.725, 22.805], [9.836, 4.859, 23.096], [8.088, 5.978, 22.801], [6.34, 1.048, 24.618], [2.849, 2.133, 20.068], [8.149, 8.544, 20.508], [4.588, 7.447, 24.192], [2.79, 5.976, 19.169], [1.081, 8.701, 22.609], [8.091, 3.452, 22.612], [9.776, 9.803, 21.0], [4.319, 7.635, 15.652], [9.919, 7.278, 20.864], [1.088, 0.728, 22.803], [2.835, 4.861, 23.099], [4.587, 5.975, 22.806], [1.194, 3.267, 20.537], [6.375, 4.616, 20.843], [6.34, 3.489, 24.567], [10.312, 3.18, 15.934], [8.091, 0.728, 22.8], [10.08, 2.115, 20.13], [6.352, 2.625, 16.09], [1.088, 3.45, 22.616], [2.834, 8.74, 24.56], [6.339, 6.3, 24.619], [8.091, 2.195, 24.194], [6.339, 4.862, 23.096], [6.578, 5.917, 19.143], [4.59, 8.7, 22.609], [2.119, 4.279, 15.02], [2.759, 7.325, 20.703], [6.415, 0.637, 19.177], [6.126, 7.414, 20.449], [9.855, 4.512, 21.021], [8.26, 7.056, 19.085], [8.09, 7.447, 24.192], [1.151, 4.654, 19.124], [9.834, 3.487, 24.57], [9.757, 0.723, 18.465], [2.597, 0.469, 18.833], [1.085, 7.448, 24.193], [2.931, 4.571, 20.97], [9.836, 6.296, 24.621], [9.839, 10.109, 23.094], [9.838, 1.044, 24.621], [1.086, 5.976, 22.805], [4.461, 8.608, 20.514], [1.351, 6.958, 15.007], [6.371, 2.05, 20.745], [9.878, 5.832, 19.421], [2.838, 3.49, 24.571], [1.088, 2.194, 24.198], [9.9, 5.642, 17.214], [6.471, 4.881, 17.374], [4.53, 10.202, 19.204], [7.016, 7.951, 14.983], [10.031, 8.435, 16.676], [4.71, 5.07, 15.6], [2.98, 5.917, 15.03], [8.346, 3.775, 16.613], [8.145, 9.825, 18.874], [6.317, 6.428, 15.732], [4.559, 8.806, 17.133], [2.489, 6.107, 17.073], [0.602, 6.973, 16.772], [2.696, 9.9, 20.886], [8.005, 9.249, 16.494], [1.547, 2.631, 16.019], [7.694, 5.316, 15.226], [5.094, 3.514, 17.004], [1.923, 1.394, 14.663], [8.273, 4.523, 19.03], [0.891, 9.95, 18.991], [6.006, 10.064, 17.162], [4.043, 7.702, 18.631], [6.33, 7.363, 17.431], [0.953, 7.224, 18.782], [9.112, 0.613, 16.682]]}, "structure_after_r2SCAN": {"cell_angstrom": [10.5, 10.5, 30.0], "elements": "O Si Si O O Si Si O O Si O O Si O O O O O Si O O O O O O O O O Si O O Si O O O Si Si O O O Si O O O Si O O Si O O Si Si Si O Si O O O O Si O O Si Si Si O Si Si O O O O Hf Hf O Hf Hf O O O Hf Hf O O O O O O O O O O Hf O O O Hf Hf Hf O O O O O O Hf O Hf O O O O O O O O O Hf Hf Hf O O O Hf O O O Hf O O Hf Hf Hf O O Hf O O Hf O O Hf O Hf O O O O O O Ta Dy O Ta Ta O Ta O Dy Ta O Ta O O O O O O O O", "tags": "10001011111010010011000010101010111011110000100001011100011010100010011012111211221212221212222112122111222112121122222121111112121121222211112211111111111111111111111111", "positions_angstrom": [[10.285, 0.051, 10.174], [2.773, 7.508, 6.26], [5.548, 6.995, 7.064], [3.584, 1.217, 8.005], [2.568, 1.933, 10.146], [3.217, 6.475, 8.77], [10.411, 4.939, 10.746], [2.768, 2.68, 12.528], [4.153, 10.253, 10.194], [4.554, 9.908, 11.743], [8.241, 2.543, 9.369], [2.497, 7.604, 7.86], [2.3, 1.194, 13.025], [8.548, 8.969, 6.102], [0.393, 4.509, 6.839], [10.236, 8.851, 12.229], [6.854, 7.806, 7.576], [10.115, 5.268, 9.202], [3.89, 1.205, 9.552], [4.61, 8.308, 11.875], [9.142, 8.653, 8.672], [6.147, 5.694, 6.302], [2.276, 0.732, 5.873], [8.913, 0.657, 7.639], [1.295, 4.136, 10.901], [10.33, 0.14, 5.495], [0.836, 0.801, 12.455], [8.212, 4.478, 7.546], [10.164, 10.405, 11.804], [4.796, 1.503, 5.723], [9.167, 4.08, 11.321], [2.027, 4.667, 6.792], [3.148, 6.645, 10.365], [8.693, 0.288, 12.327], [5.206, 2.087, 9.926], [0.05, 9.358, 9.093], [5.316, 3.704, 9.74], [3.426, 0.092, 12.68], [6.007, 10.469, 12.172], [2.068, 7.889, 12.266], [6.69, 4.342, 7.003], [7.545, 0.778, 5.379], [4.416, 7.71, 6.108], [2.776, 3.269, 6.383], [7.321, 0.654, 11.56], [5.593, 3.934, 8.145], [2.401, 5.958, 5.824], [9.656, 5.201, 7.654], [9.346, 6.672, 7.043], [7.275, 2.256, 11.786], [8.824, 0.057, 6.107], [2.643, 3.292, 11.027], [0.669, 7.771, 11.495], [0.85, 8.224, 9.94], [1.202, 10.078, 6.2], [2.55, 5.073, 8.28], [4.798, 6.534, 8.424], [10.526, 6.303, 11.583], [3.941, 4.155, 10.495], [6.364, 1.635, 6.136], [6.618, 4.34, 10.468], [6.475, 1.238, 7.718], [7.866, 3.336, 10.751], [3.366, 1.736, 6.49], [7.773, 1.135, 8.701], [0.888, 9.844, 7.79], [3.455, 7.18, 11.87], [8.456, 7.984, 7.368], [6.737, 3.186, 5.891], [3.794, 6.095, 13.023], [7.424, 0.208, 9.983], [1.851, 8.677, 5.607], [5.185, 3.293, 20.22], [5.106, 2.17, 23.991], [5.01, 4.803, 18.729], [8.675, 3.081, 20.266], [1.495, 8.541, 20.327], [3.355, 1.021, 24.415], [8.513, 1.882, 18.585], [5.734, 2.33, 18.41], [3.353, 10.087, 22.887], [6.858, 10.086, 22.886], [1.696, 1.651, 17.677], [5.105, 3.423, 22.409], [3.57, 9.902, 16.93], [6.858, 8.713, 24.356], [10.356, 8.712, 24.367], [8.616, 8.675, 22.404], [3.806, 2.862, 16.666], [3.353, 6.274, 24.416], [6.95, 9.852, 20.706], [5.106, 0.698, 22.6], [10.353, 4.832, 22.892], [8.605, 5.95, 22.596], [6.856, 1.021, 24.414], [3.38, 2.107, 19.905], [8.655, 8.518, 20.309], [5.105, 7.42, 23.988], [3.297, 5.937, 18.992], [1.597, 8.674, 22.404], [8.608, 3.425, 22.407], [10.282, 9.784, 20.782], [4.818, 7.613, 15.492], [10.436, 7.248, 20.675], [1.604, 0.701, 22.598], [3.352, 4.834, 22.894], [5.104, 5.948, 22.601], [1.701, 3.23, 20.328], [6.891, 4.588, 20.63], [6.857, 3.462, 24.362], [10.809, 3.234, 15.926], [8.608, 0.701, 22.596], [10.578, 2.089, 19.975], [6.855, 2.646, 15.917], [1.604, 3.423, 22.412], [3.351, 8.713, 24.356], [6.855, 6.272, 24.414], [8.608, 2.168, 23.989], [6.855, 4.834, 22.891], [7.091, 5.898, 18.948], [5.106, 8.673, 22.404], [2.586, 4.215, 14.91], [3.284, 7.302, 20.513], [6.925, 0.612, 18.991], [6.641, 7.382, 20.265], [10.362, 4.489, 20.813], [8.762, 7.017, 18.926], [8.607, 7.42, 23.987], [1.656, 4.619, 18.911], [10.351, 3.46, 24.365], [10.265, 0.689, 18.315], [3.114, 0.424, 18.687], [1.602, 7.421, 23.988], [3.434, 4.555, 20.763], [10.352, 6.269, 24.416], [10.356, 10.082, 22.889], [10.355, 1.017, 24.417], [1.603, 5.949, 22.6], [4.983, 8.561, 20.316], [1.803, 6.926, 14.864], [6.864, 2.017, 20.57], [10.382, 5.804, 19.227], [3.355, 3.463, 24.367], [1.604, 2.167, 23.994], [10.36, 5.69, 17.03], [6.947, 4.913, 17.171], [5.058, 10.141, 18.999], [7.494, 7.967, 14.766], [10.51, 8.467, 16.548], [5.199, 5.054, 15.404], [3.421, 5.853, 14.925], [8.797, 3.799, 16.411], [8.634, 9.78, 18.66], [6.803, 6.452, 15.533], [5.07, 8.808, 16.958], [2.976, 6.09, 16.91], [1.076, 7.006, 16.619], [3.218, 9.876, 20.677], [8.494, 9.28, 16.286], [2.002, 2.603, 15.949], [8.153, 5.316, 15.005], [5.579, 3.515, 16.827], [2.173, 1.288, 14.638], [8.779, 4.486, 18.806], [1.409, 9.908, 18.805], [6.497, 10.083, 16.946], [4.594, 7.645, 18.436], [6.896, 7.401, 17.224], [1.469, 7.2, 18.616], [9.638, 0.626, 16.523]]}, "notes_on_the_results": {"known_limit": "Where our DFT code holds a lanthanide's 4f shell in the core, it uses pslibrary's PAW files with an added f projector. That projector was set by agreement with VASP, so a repeat in VASP isn't wholly independent. "}, "run_times": ["melt and quench of 2 cells with the learned potential PET-MAD, 64 runs (170 atoms): 2,599 to 6,915 s each on 4 vCPUs (AMD EPYC, Intel Xeon).", "r²SCAN relaxation in our DFT code, 128 runs (170 atoms): 125 to 1,267 s each on 16 vCPUs (AMD EPYC, Intel Xeon).", "HSE06 single point in our DFT code, 4 runs (170 atoms): 543 to 1,200 s each on 16 vCPUs (AMD EPYC, Intel Xeon)."]}